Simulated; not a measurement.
{"title": "Selective deposition: a molecule's loss from a full layer of SiMe₃(NMe₂) [(dimethylamino)trimethylsilane] on Ru(0001), with a quarter layer of O in hcp hollows (2×2), by heat", "notation": "A star marks what is bound to the surface. Where an atom or a bond is called the face's, it may be the layer's.", "scope": "Only a few sorts of loss were searched, and “the by-product” is whatever leaves the layer. The molecule's going back as it came isn't among them. What a scission leaves on the metal wasn't followed further.", "series": [{"series": "Selective deposition: a molecule's loss from a layer of SiMe₃(NMe₂) [(dimethylamino)trimethylsilane] on each surface, by heat", "what_changes": "the surface"}, {"series": "Selective deposition: a molecule's loss from a layer of each inhibitor on Ru(0001), with a quarter layer of O in hcp hollows (2×2), by heat", "what_changes": "the inhibitor"}], "method": {"slab": "The slab was cut from the bulk crystal, with 4 atomic layers. The lowest 2 are held at the bulk's places. Its pattern was then repeated in a wider cell. It carries a layer of SiC₃H₉ and C₂H₆N from SiMe₃(NMe₂), held by Si–O bonds (SiMe₃(NMe₂) → SiC₃H₉* + C₂H₆N*), with 2 in the cell, or 1.1 per nm². Learned potentials proposed that packing, and it's full by our own criterion. For each sort of loss up to three molecules were tried, from the half that the potential finds better held (or the nearest pairs, for a disulfide), and the easiest is given. A weaker one may go sooner, and the last ones later. For this record DFT relaxed all but the 56 held atoms of the slab's 163 (Ru₁₁₂Si₂C₁₀H₃₀N₂O₇), in a periodic cell of 14.27 by 14.27 Å at 120° (1.76 nm²) that is 27.5 Å high.", "dft": "Plane-wave PAW DFT, with a cutoff of 540 eV (around which the plane waves fade out), a 2×2 mesh of k-points shifted from Γ by 0.5 and 0.5 of a step, Gaussian smearing of 0.2 eV and a dipole correction. Structures were converged on r²SCAN+rVV10's own forces, to 0.03 eV/Å unless a doubt says otherwise, by our optimiser, in which a learned potential only chooses the next point. Each energy is then a single point with a search for lower electronic states, magnetic ones included. The values in optB88-vdW, rev-vdW-DF2 and RPBE are such single points on r²SCAN+rVV10's structures, and not those methods' own minima or saddles. RPBE has no dispersion term, so can put a state that dispersion binds, as it does a large adsorbed molecule, far too high.", "search_for_reactions": "The sorts of reaction were chosen by rule, from the molecule's groups and the face's sites. Each was searched with the potential PET-MAD (PET-MAD-S 1.6, learned from r²SCAN without spin), with D3(BJ) added, from many conformers at a few sites of each kind, by climbing from half-made bonds and by driving them. DFT followed the likeliest paths of the likeliest sorts, going by their tops and by how firmly their products are held. A product is its own path's, and a lower one may lie at another site. A saddle has a negative curvature in DFT, and was followed down on both sides. No barrier was searched for between the layer and a path's own start. A lower path, or another reaction altogether, may exist.", "warnings": "The optimiser's points go through the program's interface for dynamics, which can warn of a trajectory's energy whenever the search jumps to an unrelated structure. A real change of electronic state at a given structure shows against its single point, and is then listed as a doubt.", "states": "All of these are r²SCAN+rVV10's, unless a key names another method. An atom's number is its place in the cell, and a bonded neighbour is any atom within about 1.3 times the sum of the covalent radii, which at a saddle can be a mere contact. Energies count from the surface before the step, with any arriving gas far away. An imaginary wavenumber is from DFT's curvature along a direction that the optimiser's model gave, so its size is a lower limit. The dipole is the whole cell's, and is positive where its positive end is on top. Lists of vibrations hold the other atoms still, and so can give a smaller imaginary one. Positions are those of the molecule and the atoms that hold it, with the vacuum along +z."}, "known_errors": ["This method's transition states missed our check against measurements: r²SCAN+rVV10 put 18 of 19, mostly of small molecules on silicon and metals, lower against the gas than experiments do, and was off by 0.38 eV on average (76% of their mean size, or 3.7 decades in a rate at 250 °C), and rev-vdW-DF2 by 0.30 eV (59%). A second check judged r²SCAN+rVV10's mean errors by pass marks that we fixed beforehand. Its measurements are mostly of small molecules, and its desorptions mostly of weakly bound ones, near 200 K. The 55 free-energy barriers to desorption from metals were 22% off, mostly too high, which passes, but is no better than guessing one value for all (rev-vdW-DF2 was 30% off, mostly too low, and misses). Without Au and Ag r²SCAN+rVV10's error is 32%, which would miss. The 31 on bare oxides and graphite were 18% off, which passes (rev-vdW-DF2 was 29% off, and misses). The 20 prefactors of desorption were 1.5 decades off, mostly too high, which only just passes, but is no better than guessing one value for all. The 16 free-energy barriers to a first reaction on metals were 26% off, mostly too low, which misses (rev-vdW-DF2 was 26% off, mostly too low, and misses). The 14 free-energy barriers to a layer's decomposition on metals were 51% off, mostly too high, which misses, and is no better than guessing one value for all (rev-vdW-DF2 was 50% off, and misses). The worst was four times too high, in a perfect layer that left its fragments no free site, and 3 more layers gave no value. The 10 chances that a precursor reacts at a collision were 4.2 decades off, too high in 8, which misses, and is no better than guessing one value for all (rev-vdW-DF2 was 4.0 decades off, too high in 8, and misses). About half of those references are our estimates from the dose that saturates a face, whereas the calculation is for its best site. The 12 chances that H₂ or CH₄ reacts at a collision with a metal were 1.6 decades off, too high in 12, which passes (rev-vdW-DF2 was 1.0 decades off, too high in 10, and passes). The 43 full layers' densities were 27% off, which misses. On metals the outcome was right for 42 of 43 molecules that react on heating, and 18 of 27 that leave whole, which misses. Another 5 of its slowest cases hadn't ended. No rate was checked for a precursor of Mo, Ru or Hf, on a native oxide, or for any precursor on a layer.", "Outside the rates, energies are electronic ones, extrapolated to no smearing, with no zero-point, thermal or entropy terms and no spin–orbit coupling. They hold for this slab and coverage, and the slab's size wasn't varied for this case.", "The layer is one small, perfect patch, and its neighbours' rearranging adds noise to every energy. A molecule beside a gap, a step or an earlier loss may go much sooner. One that has made further bonds to the face or to its neighbours, which this layer leaves out, may go much later.", "These are calculated steps on ideal slabs, and no forecast of whether or where a film grows, even where the methods agree. A rule that we built on such steps called 22 of 50 published cases of selective deposition rightly (44%), where always saying “no selectivity” gets 25."], "doubts": ["Only the scission of one of each molecule's Si–C bonds was searched. Its other bonds may part far sooner.", "Some of these results are doubtful; see the notes after them."], "reactions": [{"sort": "Si–C scission", "equation": "C₃H₉Si* → CH₃* + C₂H₆Si*", "reacting_bonds": {"where_the_path's_search_began": "with the C brought to a Ru atom bonded to one O and nine Ru, for the first molecule that was tried", "bonds_to_break": ["Si120–C129"], "pairs_that_the_search_drew_together": ["C129–Ru112"]}, "outcome": "One saddle was found on the path.", "values": [{"quantity": "energy of the highest saddle, from the surface before it", "eV": {"r²SCAN+rVV10": 0.99, "optB88-vdW": 1.17, "rev-vdW-DF2": 1.04, "RPBE": 1.38}, "agreement": "The slab's 3 methods with dispersion agree on the sign, and span 0.18 eV, or 18% of r²SCAN+rVV10's value. RPBE, without dispersion, has the same sign as r²SCAN+rVV10."}, {"quantity": "reaction energy with all the products on the surface, from the surface before it", "eV": {"r²SCAN+rVV10": 0.81, "optB88-vdW": 1.05, "rev-vdW-DF2": 0.87, "RPBE": 1.31}, "agreement": "The slab's 3 methods with dispersion agree on the sign, and span 0.24 eV, or 30% of r²SCAN+rVV10's value. RPBE, without dispersion, has the same sign as r²SCAN+rVV10."}], "states": [{"state": "the path's start", "is": "a minimum", "energy_eV": 0.15, "lengths_Å": {"Si120–C129": 1.87, "C129–Ru112": 3.01}, "other_bonds_since_the_reactants": "Ru112–O119 parted"}, {"state": "the saddle", "is": "a saddle", "energy_eV": 0.99, "lengths_Å": {"Si120–C129": 2.03, "C129–Ru112": 2.39}, "imaginary_wavenumber_per_cm": 162, "bonded_neighbours_Å": {"Ru112": "C129 2.39, Si120 2.65, 9 Ru at 2.68 to 2.76", "Si120": "O119 1.75, C125 1.88, C121 1.89, C129 2.03, Ru112 2.65", "C129": "H132 1.09, H131 1.09, H130 1.10, Si120 2.03, Ru112 2.39"}, "bader_charges_e": {"Ru112": -0.02, "Si120": 2.71, "C129": -0.68}, "work_function_eV": 3.71, "dipole_e_Å": 1.4, "other_bonds_since_the_reactants": "Ru102–O119 formed, and Ru112–O119 parted"}, {"state": "the path's end", "is": "a minimum", "energy_eV": 0.81, "lengths_Å": {"Si120–C129": 2.71, "C129–Ru112": 2.18}, "bonded_neighbours_Å": {"Ru112": "C129 2.18, Si120 2.43, 9 Ru at 2.69 to 2.81", "Si120": "O119 1.71, C125 1.88, C121 1.89, Ru112 2.43", "C129": "H132 1.09, H130 1.09, H131 1.17, Ru112 2.18, Ru85 2.37"}, "bader_charges_e": {"Ru112": -0.12, "Si120": 2.44, "C129": -0.33}, "work_function_eV": 3.71, "dipole_e_Å": 1.4, "other_bonds_since_the_reactants": "Ru85–C129, Ru85–H131, Ru102–O119 and Ru112–Si120 formed, and Ru112–O119 parted"}], "vibrations_at_its_top": {"method": "r²SCAN+rVV10, harmonic, with imaginary wavenumbers written as negative", "moving_atoms": "CH4ORuSi", "zero_point_energy_less_the_reactants_eV": -0.06, "wavenumbers_per_cm": [3144, 3018, 2975, 2609, 1417, 1391, 1322, 1215, 871, 756, 666, 562, 501, 483, 425, 332, 330, 289, 248, 228, 183, 175, 134, -95]}, "positions_Å": {"the saddle": "Ru112 3.10 11.76 12.48; O119 5.98 11.21 13.75; Si120 4.51 11.36 14.69; C121 4.47 9.73 15.63; C125 5.10 12.70 15.88; C129 2.56 11.93 14.80; H130 2.61 11.33 15.72; H131 1.60 11.62 14.39; H132 2.52 12.99 15.05", "the path's end": "Ru85 0.51 10.97 12.44; Ru112 3.08 11.74 12.56; O119 6.00 11.24 13.85; Si120 4.44 11.44 14.55; C121 4.19 9.94 15.67; C125 4.57 12.90 15.73; C129 1.77 11.74 14.29; H130 1.97 10.94 15.01; H131 0.61 11.61 14.21; H132 1.80 12.72 14.78"}}], "rates": {"about": "Rates are by transition-state theory, from each named method's energies on r²SCAN+rVV10's structures, with a value for each temperature. The spread is the range of the methods' logarithms. rev-vdW-DF2 and optB88-vdW are close kin, so their agreement shows little. Gases are ideal, with their translation, rigid rotation, symmetry number and spin. Calculated vibrations are r²SCAN+rVV10's harmonic ones, of the whole molecule and of the surface's light atoms that it engages. A small imaginary one counts as real, and any under 50 cm⁻¹ is raised to that. Estimated vibrations come from a rule of ours, which turns a gas's rigid motions into soft vibrations and is fitted to calculated ones, so their prefactors are only typical ones. On 919 calculated states, most of them outside that fit, it misses the free energy's thermal part by 12% on average (about 13-fold in a rate at 280 °C), and by far more with bulky ligands, so it's shifted to match a like calculated state where there is one. “At once” marks a constant over kT/h, about 10¹³ s⁻¹, where this theory fails and no spread is given. A reaction's rate is how fast an unreacted site is converted for good, if that were its only reaction. A product can fall back until its by-product leaves, or until a further step uses it up, which is assumed to take a second. Only the time that a site spends unreacted is counted, so a rate can exceed that step's. Tunnelling, other conformers and a weakly bound molecule's free gliding are left out, so the spread isn't the whole error. These are single steps on an ideal face, and not rates of growth.", "celsius": [150, 250, 350, 450], "reactions": [{"equation": "C₃H₉Si* → CH₃* + C₂H₆Si*", "note": "By r²SCAN+rVV10 at 150 °C its product mostly falls back, so its rate rests on the assumed further step, and would be higher if that is quicker, as when its parts move apart on the metal or one of them desorbs.", "vibrations": "calculated and estimated", "over_its_transition_state": {"log10_prefactor_per_second_at_250_C": 12.9, "arrhenius_activation_energy_eV_at_250_C": {"r²SCAN+rVV10": 0.96, "rev-vdW-DF2": 1.0, "optB88-vdW": 1.14}, "log10_rate_constant_per_second": {"r²SCAN+rVV10": [1.5, 3.6, 5.1, 6.2], "rev-vdW-DF2": [0.9, 3.2, 4.7, 5.9], "optB88-vdW": [-0.7, 1.9, 3.7, 4.9], "spread": [2.2, 1.7, 1.4, 1.3]}}, "log10_reverse_rate_constant_per_second": {"r²SCAN+rVV10": [10.8, 11.3, 11.6, 11.9], "rev-vdW-DF2": [10.9, 11.4, 11.7, 12.0], "optB88-vdW": [11.5, 11.9, 12.2, 12.4], "spread": [0.7, 0.6, 0.6, 0.5]}, "log10_rate_of_first_reaching_its_product_per_site_per_second": {"r²SCAN+rVV10": [1.5, 3.6, 5.1, 6.2], "rev-vdW-DF2": [0.9, 3.2, 4.7, 5.9], "optB88-vdW": [-0.7, 1.9, 3.7, 4.9], "spread": [2.2, 1.7, 1.4, 1.3]}, "log10_rate_per_site_per_second": {"r²SCAN+rVV10": [-9.3, -7.6, -6.5, -5.7], "rev-vdW-DF2": [-10.0, -8.2, -7.0, -6.1], "optB88-vdW": [-12.2, -10.0, -8.5, -7.4], "spread": [2.9, 2.4, 2.0, 1.7]}}]}, "notes_on_the_results": {"doubts": ["In C₃H₉Si* → CH₃* + C₂H₆Si* nothing was followed to the gas. Its products lie where the path ended, which may be far above their lowest places. So the molecule may decompose nearly as fast as it crosses that top."]}, "run_times": ["r²SCAN+rVV10 relaxation, with the learned potential PET-MAD choosing the steps, 2 runs (163 atoms): 272 to 667 s each on 16 vCPUs (AMD EPYC, Intel Xeon).", "r²SCAN+rVV10 single point, with a search for lower electronic states, 5 runs (163 atoms): 2,341 to 4,716 s each on 16 vCPUs (AMD EPYC, Intel Xeon).", "search for the step's paths with the learned potential PET-MAD and D3(BJ) (163 atoms): 5,548 s on 32 vCPUs (AMD EPYC).", "r²SCAN+rVV10 search for saddles and their ends in the DFT code, with the learned potential PET-MAD choosing the steps (163 atoms): 6,369 s on 16 vCPUs (Intel Xeon).", "rev-vdW-DF2 single point, with a search for lower electronic states (163 atoms): 1,099 s on 16 vCPUs (AMD EPYC).", "optB88-vdW single point, with a search for lower electronic states (163 atoms): 1,729 s on 16 vCPUs (AMD EPYC).", "RPBE single point, with a search for lower electronic states (163 atoms): 4,827 s on 16 vCPUs (Intel Xeon).", "rev-vdW-DF2 single points on 2 structures in the DFT code, with a search for lower electronic states (163 atoms): 6,812 s on 16 vCPUs (Intel Xeon).", "optB88-vdW single points on 2 structures in the DFT code, with a search for lower electronic states (163 atoms): 2,601 s on 16 vCPUs (AMD EPYC).", "RPBE single points on 2 structures in the DFT code, with a search for lower electronic states (163 atoms): 2,577 s on 16 vCPUs (AMD EPYC).", "r²SCAN+rVV10 force constants by finite differences in the DFT code, 4 runs (163 atoms): 1,875 to 7,018 s each on 16 vCPUs (AMD EPYC, Intel Xeon)."]}